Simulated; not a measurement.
{"formula": "PdPtBr6", "space_group": "P-31m", "property": "band gap", "method": {"name": "HSE06, without phonons or spin–orbit coupling", "program": "dft", "known_error": "In our one test on a magnet of a 4d or 5d metal HSE06's gap was about 2 eV wider than the measured one, and in 44 magnetic insulators of 3d metals it missed by 0.7 eV on average."}, "notes": ["Whether the gap is direct is judged in the zone of the magnetic cell, which is twice as large as the crystal's primitive cell and folds its bands.", "Spin–orbit coupling, which is left out, may change this gap.", "The remaining notes are on the crystal's structure and ground state.", "r²SCAN+rVV10 can choose the wrong magnetic order, or give one to a crystal that really has none."], "values": {"band_gap_eV": 1.85, "gap_type": "indirect, but nearly direct", "least_direct_gap_eV": 1.87, "band_gap_with_spin_orbit_eV": null}, "structure": {"cell": {"a": 6.385, "c": 6.415}, "sites": [["Pd", "1a", 0, 0, 0], ["Pt", "1b", 0, 0, 0.5], ["Br", "6k", 0.3134, 0, 0.2689]], "relaxed_in": "r²SCAN+rVV10", "starting_structure": "a calculated one from the Alexandria database"}, "ground_state": {"method": "r²SCAN+rVV10", "program": "dft", "energy_above_hull_meV_per_atom": 37, "band_gap_eV": 0.92, "band_gap_with_spin_orbit_eV": 0.88, "magnetic_order": "antiferromagnetic"}, "notes_on_the_results": {"notes": ["HSE06 with spin–orbit coupling isn't set up here for magnets. The change that the coupling makes in r²SCAN+rVV10 would leave a gap of 1.82 eV, but what it does to this partly filled shell there needn't hold in HSE06.", "The remaining notes are on the crystal's structure and ground state.", "The crystal's relaxation began in space group C2/m with 8 atoms in the primitive cell, and ended within 0.03 Å of the higher symmetry of space group P-31m."]}, "run_times": {"this_property": ["HSE06 single point with band energies (16 atoms, 24 k-points, bands at 7 k-points, spin-polarised): 2.2 min on 16 vCPUs (Intel Xeon)."]}}